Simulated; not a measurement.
{"material": "amorphous SiO₂/largely crystalline HfO₂ with an oxide layer of 75% V and 25% La", "family": "dipole layers between amorphous silica and largely crystalline hafnia", "design": {"dopant": "La", "codopant": "V", "share": 75}, "added_cations_1e14_per_cm2": {"La": 1.81, "V": 5.44}, "method": "Learned potentials made this structure. NEP89 quenched the two films, and PET-MAD relaxed them, and then, with every mass set to 25 u, melted the middle of the stack at 5000 K, held it at 3200 K for 4.5 ps, cooled it to 1400 K in 9 ps and then to 100 K, and relaxed it. r²SCAN at 500 eV (PAW, Γ point, dipole correction) then relaxed it for up to 12 steps, towards 0.12 eV/Å. Atoms tagged 0 stayed where the potentials put them, and those tagged 2 moved as one body. The undoped stacks' and crystalline oxides' values were calculated beforehand in the DFT code, with the same PAW files. A threshold shift is the vacuum step of a blank, which is the same stack with a layer of HfO₂, less this stack's.", "check_against_measurements": "This method missed its check: for six elements, differences between mean shifts were 0.32 V off, where 0.25 was allowed and predicting no change gives 0.44. That supports a large change's direction, and not its size. The other quantities are unchecked. No measured shift was compared for V.", "limits": "There is no silicon channel, gate metal or fixed charge, and the layer was put at the interface by hand. The potentials have no explicit long-range electrostatics. PET-MAD's energies favour large dipoles more than r²SCAN's do, so it probably exaggerates differences between layers. The slab's free faces can set its gap. The melt's height is fixed by an assumed volume for each oxide, which the added thickness mostly repeats.", "note": "This is one small glass. Its step scatters from glass to glass by 0.6 to 1.2 V, depending on the layer, so only the mean of many is a prediction. A state's shares are as the DFT code divides it among the atoms, and another division would give other shares.", "zero_of_the_shifts": "The blank only adds HfO₂ to HfO₂, which should shift nothing, yet its vacuum step lies 0.26 ± 0.05 V from that of the stack with no layer, for an unknown cause. So the zero of these shifts is unsure by about that much, and those from the blank were mostly more negative than the measured ones.", "threshold_shift_of_all_cells_V": {"mean": -0.343, "standard_error": 0.073, "cells": 127, "mean_from_the_stack_with_no_layer": -0.077}, "r2SCAN": {"vacuum_step_hafnia_less_silica_eV": -1.069, "slab_gap_eV": 2.059, "highest_filled_state_shares": {"O": 0.94, "Si": 0.0, "Hf": 0.05, "La": 0.0, "V": 0.01}, "lowest_empty_state_shares": {"O": 0.27, "Si": 0.0, "Hf": 0.02, "La": 0.0, "V": 0.7}, "threshold_shift_V": -0.875, "largest_force_left_eV_per_angstrom": 0.393, "dopants": {"La": {"effective_coordination_number": 5.08, "oxygen_bond_angstrom": 2.398, "share_of_its_oxygens_on_Si": 0.18, "share_of_its_oxygens_on_Hf": 0.55}, "V": {"effective_coordination_number": 4.0, "oxygen_bond_angstrom": 1.73, "share_of_its_oxygens_on_Si": 0.12, "share_of_its_oxygens_on_Hf": 0.67}}, "Si_O_Si_bridges": 45, "oxygens_on_one_Si": 5, "O_O_bonds": 0}, "structure_from_the_learned_potentials": {"cell_angstrom": [10.5, 10.5, 30.0], "elements": "O O O O O Si Si O Si Si Si Si O O O O O O Si O O O Si O Si Si O Si Si O O O O O O Si O O O O Si O O O O Si Si Si O O O Si Si Si O O O O O O O Si O O O Si O O Si Si O O Hf Hf O Hf Hf O Hf O O O O O Hf O O O O Hf O O Hf Hf Hf Hf Hf O Hf O O Hf Hf O O O O O O O O Hf O O Hf O Hf O O O O O Hf O O Hf O O O O O Hf O O O O Hf O Hf O O O Hf O La V O V O O La V O O O O O O V O V O O O O O V O O O", "tags": "11100010101011010011110001001100010111001110101101010011110111000111000021212112221112111112212111112221211122222222222121111112212221112112122211111111111111111111111111", "positions_angstrom": [[7.481, 0.623, 10.111], [1.214, 8.21, 9.761], [7.785, 5.979, 12.025], [3.056, 2.138, 5.347], [9.836, 2.84, 7.639], [6.588, 8.017, 8.596], [10.497, 8.466, 10.777], [6.633, 6.939, 7.392], [2.755, 8.235, 9.352], [5.746, 5.693, 6.904], [5.106, 3.318, 11.404], [9.728, 3.36, 6.085], [9.643, 9.776, 10.406], [2.142, 4.452, 13.693], [7.892, 8.933, 8.441], [6.733, 10.278, 12.473], [4.562, 0.267, 6.514], [6.863, 2.815, 7.579], [6.326, 6.324, 11.407], [1.669, 4.396, 10.919], [6.225, 2.299, 12.052], [6.462, 7.179, 10.015], [1.737, 2.535, 6.18], [1.404, 1.349, 7.256], [3.181, 6.99, 6.759], [9.351, 5.939, 11.55], [0.522, 5.616, 8.588], [4.098, 9.515, 7.38], [9.873, 2.133, 13.251], [4.19, 9.381, 12.945], [2.936, 9.624, 8.532], [5.341, 8.984, 8.27], [10.031, 4.957, 6.21], [0.85, 2.476, 12.598], [1.696, 6.51, 6.358], [0.473, 4.213, 9.793], [3.704, 8.194, 10.647], [2.626, 7.108, 12.762], [3.284, 7.019, 8.394], [5.412, 4.876, 8.265], [5.741, 9.424, 13.389], [0.556, 2.52, 9.542], [5.493, 4.918, 11.433], [1.871, 3.975, 6.949], [3.614, 3.07, 12.016], [6.883, 3.196, 5.985], [1.028, 7.319, 13.231], [2.057, 3.59, 12.31], [3.531, 8.483, 6.258], [1.036, 7.57, 14.787], [0.426, 2.668, 5.224], [3.871, 7.941, 12.21], [5.512, 3.273, 8.379], [0.095, 1.511, 8.212], [9.481, 7.234, 10.593], [5.209, 3.278, 18.336], [10.474, 6.125, 12.728], [0.548, 8.592, 12.293], [6.562, 4.777, 5.855], [9.076, 2.853, 16.902], [8.761, 1.63, 12.161], [8.546, 10.174, 9.284], [9.449, 0.382, 8.114], [4.343, 6.039, 6.179], [8.344, 2.953, 5.377], [7.304, 1.126, 11.679], [5.249, 2.829, 9.876], [5.45, 7.364, 12.412], [0.892, 5.282, 7.05], [4.426, 1.811, 6.137], [4.299, 2.592, 7.56], [5.72, 2.302, 5.289], [7.396, 1.763, 24.346], [0.444, 2.62, 20.754], [2.143, 0.619, 24.765], [0.184, 7.794, 20.641], [3.896, 1.77, 24.345], [0.408, 1.223, 19.259], [9.247, 0.017, 19.479], [2.14, 5.873, 24.773], [0.393, 3.023, 22.766], [9.143, 8.313, 24.714], [5.448, 1.516, 20.798], [9.14, 9.322, 21.139], [3.702, 2.803, 20.538], [5.648, 0.619, 24.768], [0.205, 6.357, 18.99], [5.604, 6.922, 20.444], [0.217, 9.024, 19.102], [7.286, 2.475, 20.701], [6.844, 6.512, 15.229], [0.391, 5.548, 22.958], [3.891, 7.023, 24.343], [0.766, 2.222, 17.585], [9.144, 9.681, 23.236], [5.828, 5.136, 19.261], [7.379, 7.954, 20.547], [0.818, 3.462, 15.849], [9.091, 5.181, 19.485], [1.936, 6.906, 21.051], [9.141, 5.871, 24.776], [0.393, 1.766, 24.346], [5.645, 9.684, 23.24], [9.097, 1.5, 20.971], [5.643, 5.875, 24.772], [3.349, 9.506, 20.498], [3.844, 5.233, 19.719], [7.545, 3.794, 19.03], [7.396, 0.298, 22.948], [5.643, 3.061, 24.72], [9.144, 3.058, 24.728], [2.142, 9.687, 23.236], [2.14, 8.314, 24.709], [0.392, 8.274, 22.756], [7.394, 7.02, 24.345], [0.392, 0.301, 22.95], [9.143, 4.43, 23.253], [7.403, 3.021, 22.767], [5.64, 8.315, 24.715], [5.178, 9.413, 18.619], [3.894, 8.275, 22.757], [2.214, 1.706, 21.123], [1.974, 5.184, 19.016], [5.81, 4.076, 21.056], [7.562, 1.221, 18.958], [6.934, 2.386, 17.409], [1.915, 4.197, 20.962], [7.398, 8.27, 22.758], [3.892, 5.547, 22.96], [3.553, 3.346, 15.994], [3.897, 0.301, 22.952], [5.643, 4.435, 23.25], [2.145, 3.06, 24.72], [7.678, 0.674, 16.211], [9.565, 5.506, 16.237], [9.16, 4.076, 21.131], [0.392, 7.022, 24.342], [9.022, 6.719, 20.925], [3.624, 7.465, 20.277], [9.142, 0.614, 24.766], [7.522, 6.371, 18.951], [7.395, 5.547, 22.959], [2.14, 4.434, 23.249], [3.895, 3.023, 22.763], [0.768, 7.755, 17.033], [9.684, 3.959, 15.702], [2.688, 7.255, 18.548], [9.185, 0.083, 15.759], [3.854, 1.193, 19.07], [5.948, 9.516, 21.089], [6.798, 8.354, 16.935], [3.833, 1.982, 17.48], [9.62, 4.604, 10.647], [9.047, 8.903, 15.862], [9.287, 3.473, 14.006], [2.422, 1.221, 16.857], [2.109, 5.468, 16.767], [5.454, 6.12, 17.372], [5.808, 5.42, 15.841], [9.92, 0.888, 14.324], [4.778, 10.296, 19.96], [7.899, 9.004, 18.904], [6.645, 3.919, 16.008], [2.517, 3.192, 18.496], [5.212, 1.329, 16.758], [6.085, 9.142, 14.857], [2.791, 4.659, 15.392], [4.248, 5.569, 14.949], [10.234, 0.396, 17.059], [0.156, 3.816, 18.927]]}, "structure_after_r2SCAN": {"cell_angstrom": [10.5, 10.5, 30.0], "elements": "O O O O O Si Si O Si Si Si Si O O O O O O Si O O O Si O Si Si O Si Si O O O O O O Si O O O O Si O O O O Si Si Si O O O Si Si Si O O O O O O O Si O O O Si O O Si Si O O Hf Hf O Hf Hf O Hf O O O O O Hf O O O O Hf O O Hf Hf Hf Hf Hf O Hf O O Hf Hf O O O O O O O O Hf O O Hf O Hf O O O O O Hf O O Hf O O O O O Hf O O O O Hf O Hf O O O Hf O La V O V O O La V O O O O O O V O V O O O O O V O O O", "tags": "11100010101011010011110001001100010111001110101101010011110111000111000021212112221112111112212111112221211122222222222121111112212221112112122211111111111111111111111111", "positions_angstrom": [[7.511, 0.523, 10.152], [1.289, 8.172, 9.824], [7.869, 5.914, 11.968], [3.056, 2.138, 5.347], [9.836, 2.84, 7.639], [6.588, 8.017, 8.596], [10.564, 8.443, 10.82], [6.633, 6.939, 7.392], [2.809, 8.241, 9.373], [5.746, 5.693, 6.904], [5.284, 3.233, 11.338], [9.728, 3.36, 6.085], [9.716, 9.736, 10.381], [2.379, 4.423, 13.424], [7.892, 8.933, 8.441], [6.913, 10.313, 12.632], [4.562, 0.267, 6.514], [6.863, 2.815, 7.579], [6.41, 6.247, 11.349], [1.858, 4.394, 10.724], [6.396, 2.277, 12.056], [6.525, 7.157, 9.989], [1.737, 2.535, 6.18], [1.404, 1.349, 7.256], [3.181, 6.99, 6.759], [9.447, 5.902, 11.567], [0.522, 5.616, 8.588], [4.098, 9.515, 7.38], [10.171, 2.039, 12.997], [4.381, 9.339, 12.937], [2.936, 9.624, 8.532], [5.341, 8.984, 8.27], [10.031, 4.957, 6.21], [1.098, 2.4, 12.3], [1.696, 6.51, 6.358], [0.544, 4.209, 9.745], [3.81, 8.268, 10.624], [2.732, 7.12, 12.697], [3.284, 7.019, 8.394], [5.412, 4.876, 8.265], [5.881, 9.464, 13.498], [0.584, 2.515, 9.511], [5.642, 4.815, 11.293], [1.871, 3.975, 6.949], [3.779, 2.947, 11.858], [6.883, 3.196, 5.985], [1.149, 7.278, 13.222], [2.26, 3.534, 12.069], [3.531, 8.483, 6.258], [1.27, 7.451, 14.787], [0.426, 2.668, 5.224], [4.016, 7.914, 12.169], [5.512, 3.273, 8.379], [0.095, 1.511, 8.212], [9.563, 7.204, 10.618], [5.744, 2.793, 17.887], [10.583, 6.09, 12.735], [0.601, 8.569, 12.34], [6.562, 4.777, 5.855], [9.659, 2.277, 16.486], [8.942, 1.585, 12.026], [8.589, 10.132, 9.288], [9.449, 0.382, 8.114], [4.343, 6.039, 6.179], [8.344, 2.953, 5.377], [7.449, 1.088, 11.697], [5.414, 2.694, 9.835], [5.486, 7.186, 12.336], [0.892, 5.282, 7.05], [4.426, 1.811, 6.137], [4.299, 2.592, 7.56], [5.72, 2.302, 5.289], [8.044, 1.269, 23.793], [1.088, 2.208, 20.196], [2.791, 0.126, 24.213], [0.83, 7.312, 20.145], [4.543, 1.276, 23.793], [1.018, 0.844, 18.688], [9.896, -0.41, 18.954], [2.788, 5.379, 24.221], [1.04, 2.529, 22.214], [9.791, 7.819, 24.162], [6.081, 1.029, 20.188], [9.761, 8.832, 20.602], [4.361, 2.348, 19.97], [6.296, 0.125, 24.216], [0.937, 6.04, 18.447], [6.296, 6.38, 20.081], [1.039, 8.712, 18.768], [7.999, 2.073, 20.14], [7.44, 6.054, 14.703], [1.038, 5.054, 22.406], [4.538, 6.529, 23.791], [1.3, 1.778, 17.011], [9.791, 9.187, 22.684], [6.445, 4.69, 18.771], [8.052, 7.494, 20.014], [1.232, 3.338, 15.56], [9.739, 4.805, 18.78], [2.551, 6.362, 20.573], [9.788, 5.377, 24.224], [1.04, 1.272, 23.794], [6.292, 9.19, 22.688], [9.757, 1.022, 20.455], [6.29, 5.381, 24.22], [4.065, 8.982, 19.914], [4.488, 4.726, 19.3], [8.133, 3.393, 18.452], [8.043, -0.196, 22.396], [6.29, 2.568, 24.168], [9.792, 2.564, 24.176], [2.79, 9.193, 22.684], [2.788, 7.82, 24.156], [1.04, 7.78, 22.204], [8.041, 6.526, 23.793], [1.04, -0.193, 22.398], [9.79, 3.936, 22.701], [8.05, 2.527, 22.215], [6.287, 7.822, 24.162], [5.97, 9.081, 18.027], [4.542, 7.781, 22.204], [2.856, 1.247, 20.522], [2.632, 4.793, 18.536], [6.461, 3.57, 20.531], [8.193, 0.799, 18.442], [7.418, 1.926, 16.919], [2.563, 3.726, 20.448], [8.046, 7.776, 22.206], [4.54, 5.054, 22.408], [3.923, 2.904, 15.422], [4.544, -0.193, 22.4], [6.291, 3.942, 22.698], [2.793, 2.567, 24.168], [8.108, 0.365, 15.672], [9.699, 4.976, 16.454], [9.748, 3.612, 20.496], [1.039, 6.528, 23.79], [9.668, 6.229, 20.329], [4.344, 6.94, 20.076], [9.79, 0.12, 24.214], [8.07, 6.005, 18.427], [8.043, 5.053, 22.407], [2.788, 3.94, 22.697], [4.543, 2.529, 22.211], [2.084, 7.902, 16.883], [10.055, 3.648, 15.53], [3.571, 6.84, 18.216], [9.611, -0.247, 15.236], [4.411, 0.666, 18.479], [6.608, 9.022, 20.542], [7.518, 7.758, 16.48], [4.308, 1.53, 16.977], [9.748, 4.565, 10.682], [9.275, 8.668, 14.955], [9.637, 3.364, 13.806], [2.889, 0.715, 16.314], [2.852, 5.201, 16.362], [6.041, 5.588, 16.843], [6.415, 4.938, 15.304], [10.404, 0.754, 13.97], [5.479, 9.844, 19.403], [8.644, 8.549, 18.357], [7.274, 3.451, 15.506], [3.114, 2.758, 17.924], [5.675, 1.016, 16.126], [6.189, 8.827, 14.852], [3.338, 4.361, 14.96], [4.874, 5.075, 14.392], [10.665, -0.19, 16.624], [0.827, 3.432, 18.403]]}, "run_times": ["melt and quench of 2 cells with the learned potential PET-MAD, 64 runs (170 atoms): 3,049 to 9,246 s each on 4 vCPUs (AMD EPYC).", "r²SCAN relaxation, 128 runs (170 atoms): 120 to 1,245 s each on 16 vCPUs (AMD EPYC, Intel Xeon).", "HSE06 single point, 4 runs (170 atoms): 857 to 1,393 s each on 16 vCPUs (AMD EPYC, Intel Xeon)."]}